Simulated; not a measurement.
{"formula": "Cu6TiNbS8", "space_group": "P-4m2", "property": "relaxed structure and formation energy", "method": {"name": "r²SCAN", "program": "dft", "known_error": "On compounds other than oxides and halides in our tests, it missed measured formation enthalpies by 0.06 eV per atom and volumes by 1.6% on average. Its competing phases and elements may have used any of our builds. Put on one zero, their energies agreed within 0.13 meV per atom in nine of ten, but about one magnetic run in fifty ended in another state."}, "notes": ["A learned potential took the relaxation's first steps, and DFT finished it. No distortion of lower symmetry was looked for, except any that an order of spins or orbitals brings, so the crystal may be unstable against one.", "The hull is built from a list of measured and predicted phases of these elements, in the same method. Most of those were relaxed by a learned potential and then loosely by DFT, which in a few left the potential's cell as it was.", "In our tests the cohesive energies of 22 transition metals missed by 0.4 eV per atom on average, and a compound carries its elements' errors in proportion.", "The states at the Fermi level are averaged over about 0.1 eV.", "A label such as Cu1 counts that element's sites, in the structure's order.", "Our list of phases has no other structure of this formula, so none was compared."], "structure": {"cell": {"a": 7.741, "c": 5.478}, "sites": [["Cu", "1a", 0, 0, 0], ["Cu", "1b", 0.5, 0.5, 0], ["Cu", "4i", 0.2511, 0.2511, 0.5], ["Ti", "1c", 0.5, 0.5, 0.5], ["Nb", "1d", 0, 0, 0.5], ["S", "4j", 0.2433, 0, 0.2575], ["S", "4k", 0.2615, 0.5, 0.2606]], "relaxed_in": "r²SCAN", "before_relaxation": {"source": "a guess, made by putting other elements into another crystal's structure, and relaxing or resizing it with learned potentials", "space_group": "P-4m2", "cell": {"a": 7.741, "c": 5.476}, "sites": [["Cu", "1a", 0, 0, 0], ["Cu", "1b", 0.5, 0.5, 0], ["Cu", "4i", 0.2518, 0.2518, 0.5], ["Ti", "1c", 0.5, 0.5, 0.5], ["Nb", "1d", 0, 0, 0.5], ["S", "4j", 0.2431, 0, 0.2571], ["S", "4k", 0.2606, 0.5, 0.261]]}}, "values": {"formation_energy_eV_per_atom": -0.729, "energy_above_hull_meV_per_atom": 13, "cohesive_energy_eV_per_atom": 4.36, "band_gap_eV": 0.0, "states_at_fermi_level_per_eV_per_atom": 0.62, "unenhanced_sommerfeld_coefficient_mJ_per_K2_per_mol_of_atoms": 1.47, "density_g_per_cm3": 3.94, "volume_Å3_per_atom": 20.51, "magnetic_order": "none", "dimensions_of_bonding": 3, "is_polar": false, "nearest_neighbours_Å": {"Ti–S": 2.26, "Nb–S": 2.3, "Cu–S": 2.33}, "neighbours": {"Cu1": "4 S at 2.35 Å and 2 Nb at 2.74 Å [CuS₄ tetrahedron]", "Cu2": "4 S at 2.33 Å and 2 Ti at 2.74 Å [CuS₄ tetrahedron, angles 105 to 112°]", "Cu3": "4 S (2 at 2.33 and 2 at 2.36 Å), 1 Ti at 2.72 Å and 1 Nb at 2.75 Å [CuS₄ tetrahedron, angles 105 to 112°]", "Ti": "4 S at 2.26 Å and 6 Cu (4 at 2.72 and 2 at 2.74 Å) [TiS₄ tetrahedron]", "Nb": "4 S at 2.30 Å and 6 Cu (2 at 2.74 and 4 at 2.75 Å) [NbS₄ tetrahedron]", "S1": "1 Nb at 2.30 Å and 3 Cu (1 at 2.35 and 2 at 2.36 Å)", "S2": "1 Ti at 2.26 Å and 3 Cu at 2.33 Å"}, "shortest_distances_of_other_pairs_Å": {"Cu–Cu": 3.85}, "lowest_mixture_of_other_formulas": [{"formula": "Cu3NbS4", "space_group": "P-43m", "share_of_atoms": 0.5, "formation_energy_eV_per_atom": -0.715, "structure_is_from": "the Materials Project"}, {"formula": "Cu4TiS4", "space_group": "I-42m", "share_of_atoms": 0.188, "formation_energy_eV_per_atom": -0.729, "structure_is_from": "the Materials Project"}, {"formula": "CuS", "space_group": "R-3m", "share_of_atoms": 0.167, "formation_energy_eV_per_atom": -0.293, "structure_is_from": "our own calculations"}, {"formula": "CuTi2S4", "space_group": "Fd-3m", "share_of_atoms": 0.146, "formation_energy_eV_per_atom": -1.359, "structure_is_from": "the Materials Project"}], "energy_above_that_mixture_meV_per_atom": 13}, "notes_on_the_results": {"notes": ["Through its 4 S, Cu1 shares edges with 2 Nb, and corners with 8 Cu (Cu–S–Cu 111°). Through its 4 S, Cu2 shares edges with 2 Ti, and corners with 8 Cu (Cu–S–Cu 112°). Through its 4 S, Cu3 shares edges with 1 Ti and 1 Nb, and corners with 8 Cu (Cu–S–Cu 111 to 112°). Through its 4 S, Ti shares edges with 6 Cu. Through its 4 S, Nb shares edges with 6 Cu.", "The formation energy is relative to fcc Cu, ω-Ti (lower in r²SCAN than its usual form), bcc Nb and orthorhombic S₈.", "The CuS in the mixture lies 8 meV per atom below a measured form, which is in space group P6_3/mmc (COD 9009723).", "The relaxed crystal is itself among the listed phases, one built by analogy with a form of Cu₆TaNbS₈.", "No lower state came from starting with parallel spins. The first, coarse run had moments, which died in the relaxation.", "Its Fermi level lies about 0.2 eV below a gap of about 1.8 eV, with 1 hole between them for every 16 atoms."]}, "run_times": {"relaxation_and_ground_state": ["The learned potential PET-MAD, first guess at the structure, which DFT may not use (16 atoms): 13 s on 4 vCPUs (AMD EPYC).", "r²SCAN single point, 2 runs (16 atoms): 20 s (175 k-points, light settings) and 36 s (45 k-points, spin-polarised) on 4 vCPUs (AMD EPYC).", "r²SCAN single point, 3 runs (16 atoms): from 16 s (175 k-points, spin-polarised, light settings) to 23 s (648 k-points) on 16 vCPUs (AMD EPYC), summing to 55 s.", "r²SCAN relaxation, 2 runs (16 atoms, 175 k-points, spin-polarised, 5 steps): 26 to 27 s each on 16 vCPUs (AMD EPYC).", "r²SCAN single point with band energies (16 atoms, 175 k-points, bands at 93 k-points): 35 s on 16 vCPUs (AMD EPYC).", "Together these used 43 vCPU-minutes."]}}